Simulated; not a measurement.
{"formula": "Cs2CaCdI6", "space_group": "P-3m1", "property": "effective masses", "method": {"name": "r²SCAN+rVV10 without spin–orbit coupling or phonons, as the bare bands' conductivity masses, averaged over each edge's carriers at 300 K", "program": "The DFT code and BoltzTraP2 26.3.1", "known_error": "In our tests against HSE06 with spin–orbit coupling, r²SCAN's mean masses were 8% off for the electrons of 12 semiconductors and 13% off for the holes of nine, which were mostly too light."}, "notes": ["A carrier's mass is the harmonic mean over directions.", "The distance to the next band is the least at one k-point, among the states within 0.1 eV of the edge.", "Spin–orbit coupling on its heavy atoms can change the masses markedly.", "The remaining notes are on the crystal's structure and ground state.", "The gap of a halide in r²SCAN+rVV10 is typically 25 to 35% too narrow, by our tests.", "With spin–orbit coupling a gap in r²SCAN+rVV10 is usually too narrow, so it needn't be nearer the real one than the gap without."], "caution": "Some of these results are doubtful; see the notes after them.", "structure": {"cell": {"a": 8.308, "c": 7.176}, "sites": [["Cs", "2d", "1/3", "2/3", 0.2574], ["Ca", "1a", 0, 0, 0], ["Cd", "1b", 0, 0, 0.5], ["I", "6i", 0.1706, 0.8294, 0.7402]], "relaxed_in": "r²SCAN+rVV10", "starting_structure": "a calculated one from the Alexandria database"}, "values": {"electron_mass_mₑ": 0.55, "electron_masses_by_direction_mₑ": {"in the ab plane": 0.38, "along c": 9.3}, "electron_density_of_states_mass_mₑ": 0.9, "effective_density_of_conduction_states_at_300_K_per_cm3": 2.1e+19, "conduction_bottom_at": "Γ", "distance_to_the_next_conduction_band_eV": 1.48, "hole_mass_mₑ": 1.4, "hole_masses_by_direction_mₑ": {"in the ab plane": 1.1, "along c": 3.4}, "hole_density_of_states_mass_mₑ": 1.6, "effective_density_of_valence_states_at_300_K_per_cm3": 5.1e+19, "valence_top_at": "Γ", "distance_to_the_next_valence_band_eV": 0.0}, "ground_state": {"method": "r²SCAN+rVV10", "program": "dft", "energy_above_hull_meV_per_atom": 7, "magnetic_order": "none"}, "notes_on_the_results": {"notes": ["With spin–orbit coupling the valence top is at A, so the holes' masses may differ from these."]}, "run_times": {"this_property": ["r²SCAN+rVV10 single point with band energies (10 atoms, 36 k-points, bands at 24 k-points): 23 s on 4 vCPUs (Intel Xeon).", "r²SCAN+rVV10 single point with band energies, 4 runs (10 atoms, 36 k-points): from 20 s (bands at 134 k-points) to 24 s (bands at 320 k-points) on 16 vCPUs (Intel Xeon), summing to 88 s.", "BoltzTraP2, band interpolation and Boltzmann transport (10 atoms, 7 bands, 385 irreducible k-points): 6 s on 4 vCPUs (Intel Xeon).", "Together these used 25 vCPU-minutes."]}}